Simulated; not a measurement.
{"defect": "a vacancy of O", "passivant": "F", "place": "5.9 Å into the orthorhombic Hf₀.₅Zr₀.₅O₂ from interface 1, orthorhombic Hf₀.₅Zr₀.₅O₂(100) under amorphous SiO₂", "stack": "orthorhombic Hf₀.₅Zr₀.₅O₂(100) on amorphous SiO₂", "series": ["the passivants of one O vacancy (at O57, a vacancy of O) in a stack of orthorhombic Hf₀.₅Zr₀.₅O₂(100) on amorphous SiO₂, by the passivant", "F at the O vacancy of orthorhombic Hf₀.₅Zr₀.₅O₂ in a stack of orthorhombic Hf₀.₅Zr₀.₅O₂(100) on amorphous SiO₂, by its depth at interface 1, orthorhombic Hf₀.₅Zr₀.₅O₂(100) under amorphous SiO₂"], "model": "The clean cell has 261 atoms and is 11.3 × 11.3 Å in the plane. It repeats 13 Å of orthorhombic Hf₀.₅Zr₀.₅O₂ and 13 Å of amorphous SiO₂, with no vacuum. The periodic stack has 13 Å of orthorhombic Hf₀.₅Zr₀.₅O₂(100), at its own lattice, and 13 Å of amorphous SiO₂, with two abrupt interfaces and no hydrogen. The crystal's longest axis is normal to the interfaces, so it is polarised along them, and not across them. The glass was melted and quenched between the crystal's faces, with springs to keep the crystal whole, on the learned potential NEP89, and then annealed on the learned potential PET-MAD, while a restraint kept the layers from polarising along the normal. This one was chosen from 8 that r²SCAN relaxed, by their energies, gaps, built-in fields and odd coordinations. It was made with Hf, of which Zr then replaced half, in an ordered pattern. r²SCAN aged it by keeping whichever of 252 local disturbances lowered it, and relaxed its atoms and its period. It is one model of many possible local structures.", "method": "Plane-wave PAW DFT in our DFT code, with waves that fade out about a cutoff of 510 eV and end at 561, the one k-point (¼, ¼, ¼) and 0.01 eV of Gaussian smearing. The meta-GGA r²SCAN and the screened hybrid HSE06 each relaxed all the atoms, at a fixed lattice. The learned potential PET-MAD, which knows no charge, relaxed 34 starts of the bare defect and 46 with the passivant, and proposed their forms. Rough neutral single points, and then the relaxed states' orbitals, suggested which charges could be stable with the Fermi level between about -0.2 and 5.8 eV on HSE06's scale below. No charge past ±4 was tried, nor past ±2 in a cell that differs from the clean one only by an O atom or an added H. r²SCAN relaxed the likeliest forms, and any that were built by rule, with the charge +2, +1, 0, −1 or −2 when bare and +1, 0 or −1 with the passivant. In each charge that the bare defect or the passivated one held, it also relaxed any new form among the lowest two that another learned potential found from those forms and 32 or more distortions. For the bare and the passivated defect that search had two rounds, whose starts and forms are counted together, repeats included. The second had more and other distortions, and handed up to twice as many forms to r²SCAN. HSE06 relaxed the lowest of them, and further starts. Each charge's lowest state was then solved again with a free spin and a search for lower electronic states. A charge counts only if it stays at the defect, and its periodic images are removed by this study's own solution of Komsa and Pasquarello's model for layered dielectrics. The single points are only of the charges that HSE06 holds. So small a cell can't show a shallow level. A layer's band edges are calculated apart, in the same functional on a k-mesh, and lined up by the potential at its inner atoms. They are the bulk material's, and lack a thin layer's confinement, though a monolayer's are those of the lone sheet. A crystal's have r²SCAN's shift from spin–orbit coupling, which nothing else has, and a glass's lie in the tails of its bands. No energy has vibrations or temperature.", "known_errors": "Against 10 measured activation energies of H₂'s reaction with dangling bonds and of the H's loss, with zero-point terms, HSE06 was 0.35 eV off on average (16% of their size). That missed our marks, but beat predicting no change between like cases. The others' mean misses were: HISS 0.36 eV (17%), r²SCAN 0.39 eV (18%). At the Si and Ge of a channel, its barriers counted from H₂ in the gas were on average 0.33 eV too low (21%), and its energies to free an H atom 0.48 eV too high (18%). Some of the measured barriers count from H₂ dissolved in the oxide, which could move that first error by 0.1 eV (6%) either way. Those are all in Si, SiGe, SiC or SiO₂, and no other material's, passivant's or step's energy was checked. r²SCAN's anharmonic X–H stretches were on average 2.6% from 12 measured ones, some of them on free surfaces. That failed our check, as it did no better between like cases than predicting no change. Against 10 measured levels of dangling bonds at Si and SiC under SiO₂, HSE06 was 0.58 eV off on average (28% of the gap). That failed our check, as it did no better between like cases than predicting no change. On Si its +1/0 levels were on average 0.31 eV too low (28%), and its 0/−1 levels 0.13 eV too high (12%). On SiC those of a C adatom over a second-layer C, which may not be the measured centre, were 2.01 eV too high (62%). Against 46 measured levels of main-group defects in bulk crystals, placed in the middle of such stacks' channels, HSE06 gave a value for 43, and was 0.13 eV off on average (7% of the gap). That missed our marks, but beat predicting no change between like cases. Against 24 measured levels of transition metals placed likewise, HSE06 was 0.18 eV off on average (13% of the gap). That passed our check. Against 9 measured levels in insulators, which are less surely assigned, HSE06 gave a value for 7, and was 0.54 eV off on average (8% of the insulator's calculated gap), mostly too low. That missed our marks, but beat predicting no change between like cases. Against 36 measured valence offsets at insulators, HSE06 was 0.73 eV off on average (36% of their size), mostly too low. That missed our marks, but beat predicting no change between like cases. HSE06's isotropic hyperfine couplings were a median of 22% from 9 measured ones. That missed our marks, but beat predicting no change between like cases. A 4×4 k-mesh moved r²SCAN's formation energies of seven defects by up to 0.03 eV (about 1%) in a stack on Si that is 12 Å wide, and a Si vacancy's by 0.18 eV (about 5%) in one of 11 Å. The search for forms had one round unless the method says two, and it can miss a lower one, above all in a glass. After one round, a harder search put some charge over 0.1 eV lower in r²SCAN in 18 of 70 random defects, by 0.55 eV on average (19% of those formation energies) and up to 1.3. After two, a third round did so in 8 of 50 others, by 0.47 eV on average (23% of those formation energies) and up to 1.0. A state with fewer than two unpaired electrons had our DFT code's light search for lower electronic states, and its standard one lowered none of 180 such states. In 139 defects, VASP's r²SCAN levels on the same structures differed by 0.02 eV on average (0.8% of the first layer's HSE06 gap). In 73 cases drawn at random, a wider search from another seed found a passivated form over 0.1 eV lower in r²SCAN for 21, by up to 3.44 eV (74% of its binding energy). In 69 cases, VASP's r²SCAN binding energy on the same structures differed by 0.03 eV on average (0.5%).", "notes": ["The lone interstitial: In HSE06's charge −1 it brings the new bonds Zr22–O81, Zr32–F262, Hf38–F262, Hf39–O94 and Hf47–F262. Charge +1 is lower in part of the gap, with holes in a new bond between two of the stack's anions beside the F."], "conventions": "Edges, levels and orbitals count from each functional's own valence edge of orthorhombic Hf₀.₅Zr₀.₅O₂, where that layer comes nearest to the bare defect, though a lone interstitial inside that layer counts from the edge at its own place. A built-in field makes that edge vary with depth, which moves any energy that changes the charge. A binding energy is what it takes to remove the passivant, and a reaction energy is negative where passivation gives energy off. An energy at an edge or at mid-gap has the Fermi level there in orthorhombic Hf₀.₅Zr₀.₅O₂, and each defect in its lowest held charge. Atoms keep their numbers in the clean stack, added ones follow those, and z runs across the layers. Each near atom is at its periodic image nearest the defect, so a bond may cross the cell's edge. An IAO charge is an atom's charge in our DFT code's intrinsic atomic orbitals.", "band_edges_eV": {"HSE06": {"orthorhombic Hf₀.₅Zr₀.₅O₂": {"valence": 0.0, "conduction": 5.57}, "amorphous SiO₂": {"valence": -0.65, "conduction": 6.82}}, "HISS": {"orthorhombic Hf₀.₅Zr₀.₅O₂": {"valence": 0.0, "conduction": 6.44}, "amorphous SiO₂": {"valence": -0.7, "conduction": 7.84}}, "TASK": {"orthorhombic Hf₀.₅Zr₀.₅O₂": {"valence": 0.0, "conduction": 5.2}, "amorphous SiO₂": {"valence": -0.65, "conduction": 7.85}}, "r²SCAN": {"orthorhombic Hf₀.₅Zr₀.₅O₂": {"valence": 0.0, "conduction": 4.45}, "amorphous SiO₂": {"valence": -0.57, "conduction": 5.79}}, "G₀W₀ from HSE06, in the bulk crystal, on HSE06's scale, with no like correction to the defect's levels": {"known_error": "G₀W₀'s edges aren't shown to be better than the hybrids'. It has no vertex terms or vibrations, its gap of Si is 1.41 eV, or 26% over the 1.12 measured at room temperature, and a start from r²SCAN made seven crystals' gaps 6 to 15% narrower.", "orthorhombic Hf₀.₅Zr₀.₅O₂": {"valence": -0.77, "conduction": 5.62}}}, "binding_energy_eV": {"against a free F atom": {"with both in charge +1": {"HSE06": 6.91, "HISS": 7.16, "r²SCAN": 7.22}, "with both in charge 0": {"HSE06": 5.83, "HISS": 5.97, "r²SCAN": 6.22}, "at the valence edge": {"HSE06": 3.27, "HISS": 2.92, "r²SCAN": 4.4}, "at mid-gap": {"HSE06": 6.06, "HISS": 6.14, "r²SCAN": 6.63}, "at the conduction edge": {"HSE06": 4.89, "HISS": 4.83, "r²SCAN": 5.86}}, "against interstitial F, as found at one place 3.5 Å into the orthorhombic Hf₀.₅Zr₀.₅O₂": {"at the valence edge, with that as the fluoride ion": {"HSE06": 3.76, "r²SCAN": 3.74}, "at mid-gap, with that as the fluoride ion": {"HSE06": 3.76, "r²SCAN": 3.74}, "at the conduction edge, with that as the fluoride ion": {"HSE06": -0.19, "r²SCAN": 0.74}, "at the valence edge, with that in its lowest charge, which in HSE06 is +1": {"HSE06": 0.07, "r²SCAN": 1.7}}}, "reaction_energy_at_mid-gap_eV": {"exchanging atoms with F₂ molecules": {"HSE06": -5.28, "HISS": -5.49, "r²SCAN": -5.77}, "from HF, giving off 1/2 H₂": {"HSE06": -2.37, "HISS": -2.45, "r²SCAN": -2.95}}, "effect on the gap of orthorhombic Hf₀.₅Zr₀.₅O₂": {"bare, it has a deep level in the gap; with the passivant, it has a deep level in the gap": ["HSE06", "HISS", "TASK", "r²SCAN"]}, "lowest_held_charges_as_the_Fermi_level_rises_through_that_gap": {"bare": {"HSE06": ["+2", "+1", "0", "−1", "−2"], "HISS": ["+2", "+1", "0", "−1", "−2"], "TASK": ["+2", "+1", "0", "−1", "−2"], "r²SCAN": ["+2", "+1", "0", "−1", "−2"]}, "passivated": {"HSE06": ["+1", "0"], "HISS": ["+1", "0"], "TASK": ["+1", "0"], "r²SCAN": ["+1", "0"]}}, "charge_transition_levels_eV": {"bare": {"+2/+1": {"HSE06": 3.64, "HISS": 4.25, "TASK": 3.18, "r²SCAN": 2.82}, "+1/0": {"HSE06": 4.08, "HISS": 4.74, "TASK": 3.7, "r²SCAN": 3.33}, "0/−1": {"HSE06": 5.06, "HISS": 5.8, "TASK": 4.63, "r²SCAN": 4.21}, "−1/−2": {"HSE06": 5.14, "HISS": 5.95, "TASK": 4.66, "r²SCAN": 4.33}}, "passivated": {"+1/0": {"HSE06": 5.16, "HISS": 5.93, "TASK": 4.87, "r²SCAN": 4.33}}}, "agreement_of_the_functionals": {"spread_of_the_binding_energy_at_mid-gap": "0.57 eV, or 9% of HSE06's binding energy", "all_give_the_reaction_with_the_elements_one_sign": true}, "bare_at_mid-gap_in_HSE06": [{"charge": "+2", "net_spin_moment_mu_B": 0, "atoms": [{"atom": "Zr23", "bonds_angstrom": {"O76": 2.014, "O62": 2.073, "O70": 2.087, "O86": 2.122, "O52": 2.138, "O73": 2.201}, "iao_charge": 1.58, "iao_charge_in_the_clean_stack": 1.62}, {"atom": "Hf27", "bonds_angstrom": {"O54": 2.015, "O67": 2.049, "O78": 2.072, "O69": 2.11, "O81": 2.147, "O77": 2.163}, "iao_charge": 1.53, "iao_charge_in_the_clean_stack": 1.54}, {"atom": "Zr32", "bonds_angstrom": {"O94": 1.973, "O107": 2.024, "O77": 2.11, "O90": 2.112, "O120": 2.179, "O66": 2.226}, "iao_charge": 1.58, "iao_charge_in_the_clean_stack": 1.62}], "distances_across_the_defect_angstrom": {"Hf27–Zr32": 3.83, "Zr23–Hf27": 4.11, "Zr23–Zr32": 4.12}, "largest_move_of_a_host_atom_angstrom": {"within 5 Å": 0.38, "beyond": 0.2}, "localised_orbitals": [{"eV": 4.65, "spin": "both", "filling": 0.0, "share_on_the_near_atoms": 0.83, "largest_shares": {"Zr23": 0.21, "Zr32": 0.11, "Hf27": 0.1, "O77": 0.08}}], "included_correction_for_periodic_images_eV": 0.01}], "passivated_in_HSE06": [{"charge": "+1", "net_spin_moment_mu_B": 0, "atoms": [{"atom": "F262", "bonds_angstrom": {"Zr23": 2.148, "Hf27": 2.27, "Zr32": 2.288}, "bond_angles_degrees": [104.7, 126.8, 127.2], "iao_charge": -0.5}], "new_bonds_angstrom": {"Zr23–F262": 2.15, "Hf27–F262": 2.27, "Zr32–F262": 2.29}, "largest_move_of_a_host_atom_angstrom": {"within 5 Å": 0.16, "beyond": 0.06}, "included_correction_for_periodic_images_eV": 0.0, "near_atoms_angstrom": {"F262": [0.01, 0.0, -0.01], "Zr23": [-1.95, 0.14, -0.88], "Zr32": [0.58, -1.08, 1.92], "Hf27": [1.83, 1.25, -0.53], "O77": [2.3, -0.49, 0.76], "O94": [-0.65, 0.37, 2.53], "O86": [-0.57, 0.31, -2.57], "O73": [-2.08, 1.72, 0.71], "O69": [2.07, -0.39, -1.85], "O90": [-1.14, -2.23, 1.32], "O81": [1.14, 2.32, 1.19], "O52": [-1.7, -1.94, -1.38], "O54": [0.58, 2.58, -1.42], "O66": [1.23, -2.78, 0.64], "Hf38": [-0.67, 2.48, 2.18], "O70": [-3.27, -0.57, 0.58], "Hf28": [-0.54, -3.35, -0.43]}}, {"charge": "0", "net_spin_moment_mu_B": 1, "atoms": [{"atom": "F262", "bonds_angstrom": {"Zr23": 2.183, "Hf27": 2.26, "Zr32": 2.277}, "bond_angles_degrees": [105.0, 125.6, 127.9], "iao_charge": -0.51}, {"atom": "Zr34", "bonds_angstrom": {"O100": 2.064, "O84": 2.118, "O73": 2.14, "O105": 2.177, "O55": 2.214, "O70": 2.244, "O115": 2.441}, "iao_charge": 1.43, "iao_charge_in_the_clean_stack": 1.6}, {"atom": "Zr23", "bonds_angstrom": {"O76": 2.094, "O70": 2.108, "O62": 2.111, "F262": 2.183, "O52": 2.204, "O73": 2.211, "O86": 2.257}, "iao_charge": 1.49, "iao_charge_in_the_clean_stack": 1.62}], "new_bonds_angstrom": {"Zr23–F262": 2.18, "Hf27–F262": 2.26, "Zr32–F262": 2.28}, "largest_move_of_a_host_atom_angstrom": {"within 5 Å": 0.21, "beyond": 0.21}, "hirshfeld_spins": {"Zr34": 0.33, "Zr23": 0.26, "Hf30": 0.1, "O70": 0.05}, "hyperfine_couplings_MHz": [{"atom": "Zr34", "isotope": "Zr-91", "isotropic": 41.9, "principal_values": [23.4, 45.4, 56.8]}, {"atom": "Zr23", "isotope": "Zr-91", "isotropic": 39.5, "principal_values": [21.7, 46.0, 50.7]}, {"atom": "O55", "isotope": "O-17", "isotropic": -12.6, "principal_values": [-20.1, -9.0, -8.8]}, {"atom": "O70", "isotope": "O-17", "isotropic": -5.4, "principal_values": [-19.1, 1.1, 1.8]}], "localised_orbitals": [{"eV": 4.33, "spin": "up", "filling": 1.0, "share_on_the_near_atoms": 0.38, "largest_shares": {"Zr34": 0.27, "Zr23": 0.21, "O70": 0.09, "Hf30": 0.07}}], "included_correction_for_periodic_images_eV": 0.0}], "charges_tried_and_not_held_with_the_passivant": {"HSE06": {"−1": "an electron lay in the stack's own empty states, wholly or in part"}, "r²SCAN": {"−1": "an electron lay in the stack's own empty states, wholly or in part"}}, "run_times": ["r²SCAN relaxation in our DFT code, 48 runs (260 to 262 atoms): 131 to 1,664 s each on 16 vCPUs (AMD EPYC, AMD EPYC 9755, AMD EPYC 9R45, Intel Xeon, Intel Xeon 6975P-C, Intel Xeon Platinum 8488C).", "search of the defect's forms with the learned potential PET-MAD, 6 runs (260 to 262 atoms): 135 to 586 s each on 16 vCPUs (AMD EPYC).", "r²SCAN single point with a search for lower states in our DFT code, 13 runs (260 to 262 atoms): 239 to 1,888 s each on 16 vCPUs (AMD EPYC, Intel Xeon).", "r²SCAN rough single points on the proposed forms in our DFT code, 8 runs (260 to 262 atoms): 111 to 1,906 s each on 16 vCPUs (AMD EPYC, Intel Xeon).", "relaxations with a learned potential, and not DFT, 20 runs (260 to 262 atoms): 5 to 24 s each on one shared H100.", "HSE06 relaxation in our DFT code, 6 runs (260 to 261 atoms): 498 to 2,090 s each on 16 vCPUs (AMD EPYC, Intel Xeon).", "HSE06 single point with a search for lower states in our DFT code (261 atoms): 51 s on one H200.", "HSE06 relaxation in our DFT code, 3 runs (260 to 261 atoms): 668 to 2,472 s each on 32 vCPUs (AMD EPYC, Intel Xeon).", "HSE06 single point with a search for lower states in our DFT code, 5 runs (260 atoms): 51 to 90 s each on one H100.", "HISS single point with a search for lower states in our DFT code, 6 runs (260 to 261 atoms): 67 to 186 s each on one H100.", "TASK single point with a search for lower states in our DFT code, 5 runs (260 atoms): 18 to 31 s each on one H100.", "TASK single point with a search for lower states in our DFT code, 3 runs (261 atoms): 261 to 592 s each on 16 vCPUs (AMD EPYC, Intel Xeon).", "r²SCAN relaxation in our DFT code, 2 runs (261 atoms): 16 to 19 s each on one H100.", "HSE06 single point with a search for lower states in our DFT code, 5 runs (261 to 262 atoms): 1,551 to 3,568 s each on 32 vCPUs (Intel Xeon).", "HISS single point with a search for lower states in our DFT code, 2 runs (261 atoms): 1,226 to 1,425 s each on 32 vCPUs (AMD EPYC).", "r²SCAN single point with a search for lower states in our DFT code (262 atoms): 20 s on one H100.", "HSE06 relaxation in our DFT code, 6 runs (262 atoms): 22 to 46 s each on one H100."]}